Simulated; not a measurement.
{"step": "Ni(CH2CHCH2)2* → Ni(CH2CHCH2)* + CH2CHCH2*", "covered_by": "Si*, 14 in the cell, or 13.4 a nm²", "face": "δ-Ni₂Si(100)", "about": "Part of a network of reactions for the thermal atomic layer deposition of Ni2Si on itself. The slab was cut from the crystal at rev-vdW-DF2's lattice (a = 5.016, b = 3.715, c = 7.040 Å), and is 6.9 Å thick, with its lowest 44% of atoms held and Ni outermost. In rev-vdW-DF2 it had the lowest surface energy, by only 1 to 3%, of 57 endings of 9 low-index faces that aren't polar, each in its smallest cell, at chemical potentials midway between those of the film's equilibria with its two neighbouring solids. In rev-vdW-DF2's tests of this slab with Cl, CO and an adatom, a finer k-mesh than the energies' moved an energy of adsorption by up to 0.007 eV (0.5%), a wider cell (where the site was the same) by 0.009 eV (0.7%), and more held layers by 0.07 eV (5.0%), where the percentages are of those energies' mean size. The film is taken to be this form of the crystal, though it may grow in another, or be amorphous.", "method": "Plane-wave PAW DFT in our DFT code. rev-vdW-DF2 made the structures and vibrations, from starts that learned potentials proposed, and r²SCAN+rVV10, optB88-vdW and RPBE are single points on those structures. optB88-vdW is close kin to rev-vdW-DF2, so their agreement shows little. RPBE has no dispersion, so it binds large fragments too weakly, to the slab and to each other. A star marks what is adsorbed. Energies are electronic, with no zero-point energy unless they say so. PET-MAD ran with D3 dispersion. The slab is Ni48Si24, with its lowest 32 atoms held, in a cell of 1.05 nm² by 25 Å, with a dipole correction. Its k-mesh is 2×2 shifted for structures and 3×3 for energies, which are extrapolated from a Gaussian smearing of 0.2 eV. Each energy had a search for lower electronic states. rev-vdW-DF2's also tested for a magnet, and the other methods have spin only where it found one. In a bond or a structure the slab's atoms are marked (s) and the layer's (l), and z is from the slab's highest atom under the layer alone. Atoms count as bonded within 1.22 times the sum of their covalent radii plus 0.1 Å, and hollows of different stacking aren't told apart. Wavenumbers are with the slab held still, so by the reduced mass the stretch of a bond to one of its atoms is too low, by up to about half where that atom is much the lighter. The layer is held still too, so the stretch of a heavy atom's bond to one of its light atoms can be several times too low. The layer serves as the surface. Its atoms stay near their places in the lowest arrangement found in which all touch the slab, and none of the slab's moves by over about 1.8 Å. Each energy is taken against that layer alone. Whatever the equation names is added to the whole layer. Whether such a layer would form, or last at a process's temperature, isn't tested here. Each reactant and product is at its lowest found, in a cell of its own with the whole layer.", "the_layer_alone_in_rev-vdW-DF2": {"copies_by_their_bonds": {"Si to 2 Ni": 4, "Si to 3 Ni and 2 Si": 4, "Si to 2 Ni and 1 Si": 2, "Si to 3 Ni and 1 Si": 2, "Si to 1 Ni": 2}, "contacts_of_bonding_length_between_copies": {"Si–Si": 18}}, "search": "The learned potential PET-MAD began 32 scans, and refined the lowest. DFT tried 2 of its lowest paths, and a lower one may exist. Moves between sites are taken to be faster than the step.", "known_errors": ["Against 15 barriers of small molecules on Ru, Rh, Ir and NiAl, derived from measurements (three are those of functionals that match molecular beams, one of them RPBE), the mean absolute error was 0.41 eV (46% of the mean size) in rev-vdW-DF2, 0.50 (55%) in r²SCAN+rVV10, 0.35 (39%) in optB88-vdW and 0.16 (18%) in RPBE. On average rev-vdW-DF2 put the 7 from the gas 0.56 eV (77%) too low, the 5 splittings on the surface 0.29 eV (31%) too low and the 3 recombinations 0.28 eV (22%) too high. In rev-vdW-DF2, 29 differences between them of over 0.2 eV (0.87 on average) were 58% off, and 86% had the right sign. So rev-vdW-DF2 missed our pass mark (0.2 eV and 25%, with differences under 50% off and 85% right in sign). RPBE met it. Trends between faces are barely tested. No measured case had a halogen, a precursor or a large ligand, or was on Mo or a silicide.", "In all 26 whole reactions that were checked against tabulated enthalpies (of metal halides, carbonyls and RuO₄), all four methods put the way from the gaseous precursor to the film too far uphill, by a mean 1.6 to 1.9 eV a molecule (47% to 57% of the mean size). Their spread doesn't show this error, and how it's shared among the steps is unknown.", "That check is of clean faces. Among spectators only two values were checked, water's binding among O on Ru and CO's barrier to burning among O on Rh (with 0.44 of a layer, against the measured 0.5), and the mean absolute error was 0.18 eV (20% of the mean size) in rev-vdW-DF2, 0.33 (37%) in r²SCAN+rVV10, 0.18 (21%) in optB88-vdW and 0.27 (30%) in RPBE. These are too few for a pass.", "A lower arrangement may exist. A fragment that is no step's reactant has seldom had such a start.", "Of 161 random states and tops on covered faces, a search twice as long from another seed found one lower by over 0.1 eV for 29 (18%), by 1.12 eV at most, and only a higher one for 25. It found one for 1 of the 2 that had none.", "In 14 random cases with no spin in the narrower cells, VASP's r²SCAN+rVV10 gave the saddles' heights over their two ends within 0.008 eV of this program's on average (1.0% of their mean size), and 0.04 eV at worst."], "outcome": "The top is a saddle that was converged on DFT's forces, with a negative curvature along its mode. DFT relaxations from its two sides gave the structures before and after it. Those could stop at 0.05 eV/Å, so either may be a shelf and no true minimum.", "top_above_the_reactants_eV": {"covered": {"rev-vdW-DF2": 0.29, "r²SCAN+rVV10": 0.48, "optB88-vdW": 0.14, "RPBE": 0.6, "range": "0.46 eV, 122% of their mean size (0.34 eV without RPBE)"}, "clean": {"rev-vdW-DF2": 0.34, "r²SCAN+rVV10": 0.33, "optB88-vdW": 0.35, "RPBE": 0.32}}, "top_above_the_free_molecule_eV": {"covered": {"rev-vdW-DF2": -2.64, "r²SCAN+rVV10": -3.03, "optB88-vdW": -2.7, "RPBE": -1.22, "range": "1.81 eV, 75% of their mean size (0.39 eV without RPBE)", "signs": "agree"}, "clean": {"rev-vdW-DF2": -2.71, "r²SCAN+rVV10": -3.03, "optB88-vdW": -2.57, "RPBE": -1.05}}, "rise_of_the_top_from_the_clean_face_eV": {"rev-vdW-DF2": 0.07, "r²SCAN+rVV10": 0.01, "optB88-vdW": -0.13, "RPBE": -0.17, "range": "0.24 eV, of values near zero (0.20 eV without RPBE)", "signs": "differ"}, "rates": {"about": "By transition-state theory, at kT/h over the highest in free energy of the top and the two sides, with no tunnelling, diffusion or count of equivalent paths. Where two fragments meet, a constant is per site, and is to be multiplied by both coverages. The adsorbate's atoms vibrate harmonically on a rigid slab, with imaginary modes and those under 50 cm⁻¹ raised to that, which understates the entropy of what is loosely bound. They leave out the layer's own vibrations and the entropy of its arrangements. The products apart have no energy here, so no rise to them is counted.", "°C": [200, 300, 400], "forward": {"rev-vdW-DF2_zero_point_change_to_the_top_eV": -0.02, "rev-vdW-DF2_prefactor_over_the_top_at_300_°C_per_s": "4.0e+12", "log10_rate_constant_per_s": {"rev-vdW-DF2": [9.7, 10.3, 10.6], "r²SCAN+rVV10": [7.6, 8.5, 9.2], "optB88-vdW": [11.3, 11.5, 11.7], "RPBE": [6.4, 7.5, 8.3], "range": [4.9, 4.0, 3.4], "range_without_RPBE": [3.7, 3.0, 2.5]}}, "from_the_gas": {"about": "Of an ideal gas that is trapped at every collision, and then either leaves or takes this step, on 15 sites a nm².", "collisions_per_site_and_s_at_10_Pa": [6800.0, 6200.0, 5700.0], "log10_chance_per_collision": {"rev-vdW-DF2": [0.0, 0.0, 0.0], "r²SCAN+rVV10": [0.0, 0.0, 0.0], "optB88-vdW": [0.0, 0.0, 0.0], "RPBE": [0.0, 0.0, 0.0], "range": [0.0, 0.0, 0.0], "range_without_RPBE": [0.0, 0.0, 0.0]}}}, "in_rev-vdW-DF2": {"apart": {"Ni(CH2CHCH2)2*": "Ni to 2 Si; C to 1 Si (×2)", "CH2CHCH2*": "C to 1 Si (×3)"}, "along_the_path": {"before": {"eV_against_the_top_on_the_structures_mesh": -0.12, "parting_Ni1–C2_Å": 2.14, "bonded": "Ni to 3 Si; C to 1 Si (×2)"}, "top": {"eV_against_the_top_on_the_structures_mesh": 0.0, "parting_Ni1–C2_Å": 2.87, "bonded": "Ni to 3 Si; C to 1 Si (×2)"}, "after": {"eV_against_the_top_on_the_structures_mesh": -0.16, "parting_Ni1–C2_Å": 4.88, "bonded": "Ni to 3 Si; C to 1 Si (×2)"}}, "at_the_top": {"bonds_to_the_slab_Å": {"Ni1–Si(l)": [2.21, 2.35, 2.35], "C7–Si(l)": [1.92], "C15–Si(l)": [1.93]}, "own_bonds_Å": {"C2–C5": 1.34, "C5–C7": 1.5, "Ni1–C10": 2.06, "Ni1–C13": 2.16, "C10–C13": 1.38, "C13–C15": 1.49}, "bader_charge_e": -1.35, "bader_charges_e": {"Ni1": -0.04, "C2": -0.09, "C5": -0.02, "C7": -0.64, "C10": -0.14, "C13": -0.07, "C15": -0.6}, "work_function_eV": {"the_layer_alone": 4.92, "with_it": 4.09}, "wavenumbers_cm-1": "24i 86 98 126 127 144 146 163 183 202 264 292 350 385 396 505 576 585 668 708 717 869 886 897 898 957 965 1023 1046 1089 1124 1188 1193 1238 1291 1347 1365 1385 1392 1506 1597 2873 2890 2934 2948 3011 3016 3018 3035 3103 3137", "structure_Å": "Ni1 0.00 0.00 2.55; C2 -0.90 2.38 3.89; H3 -1.64 2.87 3.26; H4 -1.28 1.60 4.56; C5 0.38 2.78 3.94; H6 1.06 2.25 4.63; C7 1.01 3.94 3.22; H8 2.08 3.73 3.05; H9 0.98 4.82 3.88; C10 -0.08 -0.73 4.47; H11 -1.10 -0.64 4.86; H12 0.69 -0.14 4.98; C13 0.24 -1.82 3.69; H14 1.30 -2.05 3.52; C15 -0.72 -2.92 3.41; H16 -0.52 -3.74 4.14; H17 -1.75 -2.58 3.61; Si(l) 0.46 1.13 0.71; Si(l) -1.38 -0.88 0.86; Si(l) 2.32 0.22 2.19; Si(l) 0.24 4.51 1.55; Si(l) -0.79 -3.89 1.75"}}, "notes": ["Ni(CH2CHCH2)2* is bound differently on the clean face (Ni to 3 Ni and 2 Si; C to 1 Ni (×4); C to 2 Ni; H to 1 Ni), so the two faces' values are of unlike states.", "The two faces' tops are bound in unlike ways, so their difference includes a change of path."], "doubts": ["Some of these results are doubtful; see the notes after them."], "notes_on_the_results": {"doubts": ["Ni(CH2CHCH2)2* moves an atom of the slab or the layer by 0.91 Å, so it doesn't simply lie on the face as that was cut.", "The top moves an atom of the slab or the layer by 0.78 Å, so it doesn't simply lie on the face as that was cut."]}, "run_times": ["a search for a fragment's layers with the learned potential PET-MAD (97 atoms): 3,870 s on 16 vCPUs (AMD EPYC).", "anneals by molecular dynamics, and relaxations with a learned potential, and not DFT (86 atoms): 100 s on one shared H100.", "relaxations with a learned potential, and not DFT (86 atoms): 1 s on one shared H100.", "rev-vdW-DF2 relaxation of a slab in our DFT code, 5 runs (86 atoms): 56 to 167 s each on 16 vCPUs (AMD EPYC, Intel Xeon).", "rev-vdW-DF2 single point on a slab in our DFT code, with a search for lower electronic states, 4 runs (86 to 103 atoms): 45 to 583 s each on 16 vCPUs (AMD EPYC, Intel Xeon).", "a search for a fragment's poses with the learned potential PET-MAD (103 atoms): 1,787 s on 16 vCPUs (AMD EPYC).", "a search for a step's saddles with the learned potential PET-MAD (103 atoms): 1,744 s on 16 vCPUs (AMD EPYC).", "rev-vdW-DF2 search for a saddle and its ends in our DFT code, with the learned potential PET-MAD choosing the steps (103 atoms): 989 s on 16 vCPUs (AMD EPYC).", "r²SCAN+rVV10 single point on a slab in our DFT code, with a search for lower electronic states, 2 runs (86 to 103 atoms): 115 to 336 s each on 16 vCPUs (AMD EPYC, Intel Xeon).", "optB88-vdW single point on a slab in our DFT code, with a search for lower electronic states, 2 runs (86 to 103 atoms): 49 to 66 s each on 16 vCPUs (AMD EPYC, Intel Xeon).", "RPBE single point on a slab in our DFT code, with a search for lower electronic states, 2 runs (86 to 103 atoms): 58 to 80 s each on 16 vCPUs (AMD EPYC, Intel Xeon).", "rev-vdW-DF2 force constants of an adsorbate by finite differences in our DFT code, 3 runs (103 atoms): 437 to 1,498 s each on 16 vCPUs (AMD EPYC, Intel Xeon)."]}